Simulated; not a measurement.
{"formula": "In2Sn2Bi", "space_group": "P-3m1", "property": "relaxed structure and formation energy", "method": {"name": "r²SCAN+rVV10", "program": "dft"}, "notes": ["A learned potential took the relaxation's first steps, and DFT finished it. No distortion of lower symmetry was looked for, except any that an order of spins or orbitals brings, so the crystal may be unstable against one.", "The values with spin–orbit coupling rest on a further run, with no atom moved. All the others leave it out.", "The hull is built from a list of measured and predicted phases of these elements, in the same method. Most of those were relaxed by a learned potential and then loosely by DFT, which in a few left the potential's cell as it was.", "Without spin–orbit coupling, which lowers free atoms of Tl, Pb, Bi and Po, the cohesive energy is too high.", "The states at the Fermi level are averaged over about 0.1 eV.", "The formation energy is relative to fcc In, grey Sn and rhombohedral Bi.", "Our list of phases has no other structure of this formula, so none was compared."], "values": {"formation_energy_eV_per_atom": 0.122, "energy_above_hull_meV_per_atom": 138, "cohesive_energy_eV_per_atom": 2.83, "band_gap_eV": 0.0, "states_at_fermi_level_per_eV_per_atom": 0.52, "unenhanced_sommerfeld_coefficient_mJ_per_K2_per_mol_of_atoms": 1.23, "density_g_per_cm3": 8.19, "volume_Å3_per_atom": 27.43, "magnetic_order": "none", "formation_energy_with_spin_orbit_eV_per_atom": 0.124, "band_gap_with_spin_orbit_eV": 0.0, "states_at_fermi_level_with_spin_orbit_per_eV_per_atom": 0.52, "dimensions_of_bonding": 3, "is_polar": false, "nearest_neighbours_Å": {"In–Sn": 3.32, "Bi–Bi": 3.4}, "neighbours": {"In": "3 Sn at 3.32 Å, 6 In at 3.40 Å and 3 Bi at 3.44 Å [cuboctahedron]", "Sn": "3 In at 3.32 Å and 9 Sn (3 at 3.33 and 6 at 3.40 Å) [anticuboctahedron]", "Bi": "6 Bi at 3.40 Å and 6 In at 3.44 Å [cuboctahedron]"}, "lowest_mixture_of_other_formulas": [{"formula": "InBi", "space_group": "F-43m", "share_of_atoms": 0.4, "formation_energy_eV_per_atom": -0.04, "structure_is_from": "the Materials Project"}, {"formula": "Sn", "share_of_atoms": 0.4}, {"formula": "In", "share_of_atoms": 0.2}], "energy_above_that_mixture_meV_per_atom": 138}, "structure": {"cell": {"a": 3.399, "c": 13.704}, "sites": [["In", "2d", "1/3", "2/3", 0.2065], ["Sn", "2d", "1/3", "2/3", 0.5981], ["Bi", "1a", 0, 0, 0]], "relaxed_in": "r²SCAN+rVV10", "before_relaxation": {"source": "a calculated one from the Alexandria database", "space_group": "P-3m1", "cell": {"a": 3.476, "c": 13.685}, "sites": [["In", "2d", "1/3", "2/3", 0.207], ["Sn", "2d", "1/3", "2/3", 0.5947], ["Bi", "1a", 0, 0, 0]]}}, "notes_on_the_results": {"notes": ["The InBi in the mixture lies 13 meV per atom below a measured form, which is in space group P4/nmm (COD 9008957).", "No moments survive from a start with parallel spins."], "on_the_method": {"known_error": "On compounds with a large volume per atom in our tests, it missed measured formation enthalpies by 0.06 eV per atom and volumes by 1.7% on average. Its competing phases and elements may have used any of our builds. Put on one zero, their energies agreed within 0.13 meV per atom in nine of ten, but about one magnetic run in fifty ended in another state."}}, "run_times": {"relaxation_and_ground_state": ["The learned potential PET-MAD, first guess at the structure, which DFT may not use (5 atoms): 14 s on 4 vCPUs (AMD EPYC).", "r²SCAN+rVV10 single point, 3 runs (5 atoms): from 6 s (300 k-points, light settings) to 15 s (300 k-points, spin-polarised, light settings) on 4 vCPUs (Intel Xeon), summing to 30 s.", "r²SCAN+rVV10 relaxation (5 atoms, 288 k-points, 6 steps): 24 s on 4 vCPUs (Intel Xeon).", "r²SCAN+rVV10 relaxation (5 atoms, 900 k-points, 6 steps): 15 s on 16 vCPUs (Intel Xeon).", "r²SCAN+rVV10 single point with band energies (5 atoms, 432 k-points, bands at 211 k-points): 7 s on 16 vCPUs (Intel Xeon).", "r²SCAN+rVV10 single point with density of states (5 atoms, 225 k-points, 1,800-point k-mesh for the density of states): 23 s on 4 vCPUs (Intel Xeon).", "r²SCAN+rVV10+SOC single point with density of states (5 atoms, 225 k-points, 1,800-point k-mesh for the density of states): 21 s on 16 vCPUs (Intel Xeon).", "Together these used 18 vCPU-minutes."]}}